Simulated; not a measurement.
{"formula": "Rb2LiAlP2", "space_group": "Ibam", "property": "orbital make-up of the electronic states", "method": {"name": "r²SCAN+rVV10, with Löwdin's projections of the states", "program": "our DFT code", "known_error": "In our tests on 61 crystals, our DFT code and VASP agreed within 0.05 eV on a centre and 1 point on a share nine times in ten, but another choice of orbitals often changes a share by 10 to 60% of itself, and typically moves a centre by 0.1 eV, or by 0.3 for an early metal's d and 0.7 for a metal's p."}, "notes": ["Our DFT code projects the states on free atoms' orbitals, made orthogonal by Löwdin's method, and our own script averages over energy, so counts and shares are approximate.", "A shell's centre is the mean energy of the middle 80% of its filled states, over all its element's atoms, and its marks are the means around their 10% and 90% points. Its count includes its share of the bonds, so a formally empty shell has one too.", "Energies are from the valence-band top, and states are counted down to −17 eV. A shell may have gaps between its marks, so its centre is a mean and needn't be a level. Weight in a distant band can pull a mark far out, and the centre too.", "The shares of the highest filled and the lowest empty state are means over any states that are degenerate with them. Those within 0.3 eV can differ, since a flatter band nearby can outweigh that state.", "These states are calculated without spin–orbit coupling, which would split Rb 4p.", "The remaining notes are on the crystal's structure and ground state.", "The gap in r²SCAN+rVV10 is typically 20 to 30% too narrow, by our tests."], "caution": "Some of these results are doubtful; see the notes after them.", "values": {"filled_shells": {"Rb 4p": {"electrons_per_atom": 6.0, "centre_eV": -11.94, "lower_mark_eV": -12.3, "upper_mark_eV": -11.6}, "Al 3p": {"electrons_per_atom": 1.9, "centre_eV": null, "lower_mark_eV": null, "upper_mark_eV": -1.4}, "P 3p": {"electrons_per_atom": 4.5, "centre_eV": -1.58, "lower_mark_eV": -3.8, "upper_mark_eV": -0.4}}, "shares_within_0.3_eV_of_the_valence_band_top_percent": {"P 3p": 93, "the rest": 7}, "shares_within_0.3_eV_of_the_conduction_band_bottom_percent": {"P 3p": 7, "Al 3p": 6, "the rest": 86}, "shares_of_the_highest_filled_state_percent": {"P 3p": 95, "the rest": 5}, "shares_of_the_lowest_empty_state_percent": {"Al 3p": 13, "P 3p": 2, "the rest": 85}}, "structure": {"cell": {"a": 6.224, "b": 15.324, "c": 6.141}, "sites": [["Rb", "8j", 0.2244, 0.1756, 0], ["Li", "4a", 0, 0, 0.25], ["Al", "4b", 0.5, 0, 0.25], ["P", "8j", 0.2193, 0.4161, 0]], "relaxed_in": "r²SCAN+rVV10", "starting_structure": "a calculated one, made by putting other elements into a structure from the Materials Project or the Crystallography Open Database and relaxing it with the learned potential PET-OMat"}, "ground_state": {"method": "r²SCAN+rVV10", "program": "our DFT code", "energy_above_hull_meV_per_atom": 0, "magnetic_order": "none"}, "notes_on_the_results": {"notes": ["Part of Al 3p lies far down, among the s bands, which pull its lower mark down to −10.1 eV, and can pull its centre too, which comes out at −4.80 eV, so neither is given as a value.", "The highest energy at which Rb 4p holds most of the states is −11.65 eV, and the next band begins 1.05 eV above that.", "The rest of the states lies in shells that aren't named, such as most elements' outer s, or in no orbital, as between the atoms. At the conduction-band bottom it is so large that the named shells are a poor description. Most metals' empty p shells aren't projected on, so their neighbours' counts and shares take in part of that weight."]}, "run_times": {"this_property": ["Our DFT code, r²SCAN+rVV10 single point with density of states (12 atoms, 5×5×5 k-mesh, 10×10×10 k-mesh for the density of states): 36 s on 16 vCPUs (Intel Xeon)."]}}